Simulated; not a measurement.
{"title": "Selective deposition: MoO₂Cl₂ [dichlorodioxomolybdenum] on a layer of the inhibitor SiMe₃(NMe₂) [(dimethylamino)trimethylsilane] on bare Rh(111)", "layer": {"each_molecule_binds_by": "SiMe₃(NMe₂) → SiC₅H₁₄N* + ½ H₂", "molecules_in_the_full_cell": 2, "molecules_per_nm2": 2.0, "note": "The layer is taken as given here, whether or not it would form and last at a process's temperature."}, "notation": "A star marks what is bound to the surface, and an inhibitor's group is written as its formula in square brackets.", "series": [{"series": "Selective deposition: MoO₂Cl₂ [dichlorodioxomolybdenum] on a layer of SiMe₃(NMe₂) [(dimethylamino)trimethylsilane] on each surface", "what_changes": "the surface"}, {"series": "Selective deposition: each precursor on a layer of SiMe₃(NMe₂) [(dimethylamino)trimethylsilane] on bare Rh(111)", "what_changes": "the precursor"}, {"series": "Selective deposition: MoO₂Cl₂ [dichlorodioxomolybdenum] on a layer of each inhibitor on bare Rh(111)", "what_changes": "the inhibitor"}], "method": {"slab": "The slab was cut from the bulk crystal, with 4 atomic layers. The lowest 2 are held at the bulk's places. Learned potentials proposed the layer's packing. For this record DFT relaxed all but the 32 held atoms of the slab's 106 (Rh₆₄Si₂C₁₀H₂₈N₂), in a periodic cell of 10.71 by 10.71 Å at 120° (0.99 nm²) that is 25 Å high. Those atoms and that height are the full layer's.", "dft": "Plane-wave PAW DFT, with a cutoff of 540 eV (around which the plane waves fade out), a 2×2 mesh of k-points shifted from Γ by 0.5 and 0.5 of a step, Gaussian smearing of 0.2 eV and a dipole correction. Each gas is one molecule in a box, at the same cutoff. Structures were converged on r²SCAN+rVV10's own forces, to 0.05 eV/Å, or at worst 0.1, unless a doubt says otherwise, by our optimiser, in which a learned potential only chooses the next point. Each energy is then a single point with a search for lower electronic states, magnetic ones included. That search keeps the slab's magnetic order. The values in optB88-vdW and rev-vdW-DF2 are such single points on r²SCAN+rVV10's structures, and not those methods' own minima or saddles.", "search": "The structures were proposed by the potential PET-MAD (PET-MAD-S 1.6, learned from r²SCAN without spin), with D3(BJ) added. For binding, the whole precursor was dropped on the layer from up to 32 starts, and the lowest were briefly annealed with the layer. A reaction's own start counts as bound too, unless the potential's way in to it has a hump that would hinder it. A lower start behind such a hump is noted, or listed as a reaction if it binds by over 1.8 eV. Each search's energies count from the lowest, in DFT, of a few forms of the layer alone, among them any lower one that it had itself made. These reactions were searched, unless a note says otherwise: the sort that is fastest on the clean face and up to two others, at the roomiest places that the layer leaves, and the likeliest of a few sorts of attack on the inhibitor. For each, the precursor was lowered into the layer from up to 32 starts, held with its bonds half made, and annealed. The lowest structures were climbed to saddles, or scanned along those bonds. Where the top was low, the precursor was also drawn back out by stages, to look for a higher point on its way in. DFT then converged the best path's top and its products, but didn't follow the path between them. A saddle has a negative curvature in DFT along the reacting bonds, and may have soft unstable motions besides. Where none was reached, the top is a structure that springs held, without the springs' energy, which can lie above or below the true saddle. Where the way in has a top too, the values are for the one whose free energy at 500 K is estimated to be higher, and each rate takes whichever is higher by its own method and temperature. A second learned potential also annealed some of the best structures, and its structure is used where DFT found that clearly lower. A lower pose or path, or another reaction altogether, may exist.", "states": "All of these are r²SCAN+rVV10's, unless a key names another method. An atom's number is its place in the cell, and a bonded neighbour is any atom within about 1.3 times the sum of the covalent radii, which at a saddle can be a mere contact. Energies count from the surface before the step, with any arriving gas far away. Atoms' moments are Hirshfeld's. The dipole is the whole cell's, and is positive where its positive end is on top. The room above a site is the mean distance to the inhibitors' nearest heavy atom from points 1.5, 3 and 4.5 Å above it, each counted up to 6 Å. Positions are those of the precursor and the atoms that hold it, with the vacuum along +z.", "rates": "Rates are by transition-state theory, from each named method's energies on r²SCAN+rVV10's structures, with a value for each temperature. The spread is the range of the methods' logarithms. rev-vdW-DF2 and optB88-vdW are close kin, so their agreement shows little. Gases are ideal, with their translation, rigid rotation, symmetry number and spin. Vibrations from the clean face are r²SCAN+rVV10's harmonic ones for the same sort of state without the inhibitor, so they leave out any entropy that crowding takes. Estimated vibrations come from a rule of ours, which turns a gas's rigid motions into soft vibrations and is fitted to calculated ones, so their prefactors are only typical ones. On 919 calculated states, most of them outside that fit, it misses the free energy's thermal part by 12% on average (about 13-fold in a rate at 280 °C), and by far more with bulky ligands, so it's shifted to match a like calculated state where there is one. Every site is taken to cover 0.2 nm², to match the calculated one, to ignore its neighbours and to trap each molecule that strikes it while it's empty. Desorption follows from that by detailed balance. “At once” marks a constant over kT/h, about 10¹³ s⁻¹, where this theory fails and no spread is given. A reaction's rate is how fast an unreacted site is converted for good, if that were its only reaction. A product can fall back until its by-product leaves, or until a further step uses it up, which is assumed to take a second. Only the time that a site spends unreacted is counted, so a rate can exceed that step's. A reaction with no barrier, whose product lies below the bound molecule, is taken straight from the gas, with no wait as that molecule, so its rate is an upper limit. The rate includes the wait for a molecule, so it can't exceed the collisions, and methods that all reach that limit may still differ on the barrier. Tunnelling, other conformers and a weakly bound molecule's free gliding are left out, so the spread isn't the whole error. These are single steps on an ideal face, and not rates of growth."}, "known_errors": ["This method's transition states missed our check against measurements: r²SCAN+rVV10 put 18 of 19, mostly of small molecules on silicon and metals, lower against the gas than experiments do, and was off by 0.38 eV on average (76% of their mean size, or 3.7 decades in a rate at 250 °C), and rev-vdW-DF2 by 0.30 eV (59%). A second check judged r²SCAN+rVV10's mean errors by pass marks that we fixed beforehand. Its measurements are mostly of small molecules, and its desorptions mostly of weakly bound ones, near 200 K. The 55 free-energy barriers to desorption from metals were 22% off, mostly too high, which passes, but is no better than guessing one value for all (rev-vdW-DF2 was 30% off, mostly too low, and misses). Without Au and Ag r²SCAN+rVV10's error is 32%, which would miss. The 31 on bare oxides and graphite were 18% off, which passes (rev-vdW-DF2 was 29% off, and misses). The 20 prefactors of desorption were 1.5 decades off, mostly too high, which only just passes, but is no better than guessing one value for all. The 16 free-energy barriers to a first reaction on metals were 26% off, mostly too low, which misses (rev-vdW-DF2 was 26% off, mostly too low, and misses). The 14 free-energy barriers to a layer's decomposition on metals were 51% off, mostly too high, which misses, and is no better than guessing one value for all (rev-vdW-DF2 was 50% off, and misses). The worst was four times too high, in a perfect layer that left its fragments no free site, and 3 more layers gave no value. The 10 chances that a precursor reacts at a collision were 4.2 decades off, too high in 8, which misses, and is no better than guessing one value for all (rev-vdW-DF2 was 4.0 decades off, too high in 8, and misses). About half of those references are our estimates from the dose that saturates a face, whereas the calculation is for its best site. The 12 chances that H₂ or CH₄ reacts at a collision with a metal were 1.6 decades off, too high in 12, which passes (rev-vdW-DF2 was 1.0 decades off, too high in 10, and passes). The 43 full layers' densities were 27% off, which misses. On metals the outcome was right for 42 of 43 molecules that react on heating, and 18 of 27 that leave whole, which misses. Another 5 of its slowest cases hadn't ended. No rate was checked for a precursor of Mo, Ru or Hf, on a native oxide, or for any precursor on a layer.", "The layer is one packing in a small periodic cell, on an ideal slab, and a missing molecule repeats in every cell. A real layer has a range of gaps, and boundaries and dirt, and can spread aside to make room. A co-reactant can also change it, as by hydrolysing a silane's remaining ligands. So these numbers don't say whether a real film grows. No barrier in a layer has been checked against a measurement.", "Forty cases on layers were searched again, from another seed and with twice the effort. In r²SCAN+rVV10, 76 bound states moved by 0.06 eV on average (5% of the binding), and three were lower by 0.2 to 0.9 eV. 126 reactions' tops moved by 0.15 eV (13% of their mean distance from the gas's level): 12 were lower by 0.2 to 1.3 eV, and 14 higher by 0.2 to 1.0. So the fastest rate at 250 °C moved over a hundredfold on 17 of 75 faces. Both searches share their potentials and their rules for sites, and can miss the same path.", "Outside the rates, energies are electronic ones, extrapolated to no smearing, with no zero-point, thermal or entropy terms and no spin–orbit coupling. They hold for this slab and coverage, and the slab's size wasn't varied for this case.", "These are calculated steps on ideal slabs, and no forecast of whether or where a film grows, even where the methods agree. A rule that we built on such steps called 22 of 50 published cases of selective deposition rightly (44%), where always saying “no selectivity” gets 25."], "doubts": ["Some of these results are doubtful; see the notes after them."], "on_the_full_layer": {"the_layer_alone": {"room_above_the_roomiest_site_Å": 4.0, "moments_muB": {"cell": 3.56}, "work_function_eV": 3.41, "cell's_moment_by_method_muB": {"r²SCAN+rVV10": 3.6, "rev-vdW-DF2": 0.0, "optB88-vdW": 0.0}, "dipole_e_Å": 1.01}, "binding": {"value": {"quantity": "adsorption energy of the whole precursor, which is negative where it binds", "eV": {"r²SCAN+rVV10": -2.12, "optB88-vdW": -1.72, "rev-vdW-DF2": -1.66}, "agreement": "The slab's 3 methods with dispersion agree on the sign, and span 0.46 eV, or 22% of r²SCAN+rVV10's value."}, "held_by": "bonding of its Mo to the face's Rh, bonding of its O to the face's Rh and bonding of its Cl to the face's Rh", "shortest_distances_Å": {"its Cl to the face's Rh": 2.49, "its O to the face's Rh": 2.06, "its Mo to the face's Rh": 2.41}, "height_of_its_Mo_above_the_undisturbed_layer's_highest_heavy_atom_Å": -2.4, "bader_charge_of_the_bound_molecule_e": -0.78, "notes": ["In optB88-vdW the atoms' moments differ much from r²SCAN+rVV10's in the bound precursor and the layer alone.", "In rev-vdW-DF2 the atoms' moments differ much from r²SCAN+rVV10's in the bound precursor and the layer alone."]}, "reactions": [{"sort": "scission of its Mo–Cl bond", "equation": "MoO₂Cl₂ → MoO₂Cl* + Cl*", "outcome": "DFT converged a saddle, which in the learned potential leads from the whole precursor to the products. On the way in between the inhibitors, the potential found no hump that lay above both its own top of the reaction and a level 1.1 eV under the gas.", "values": [{"quantity": "energy of the saddle, from the layer and the gas apart", "eV": {"r²SCAN+rVV10": -1.09, "optB88-vdW": -0.78, "rev-vdW-DF2": -0.59}, "agreement": "The slab's 3 methods with dispersion agree on the sign, and span 0.50 eV, or 46% of r²SCAN+rVV10's value."}, {"quantity": "barrier, from the bound precursor to the saddle", "eV": {"r²SCAN+rVV10": 1.04, "optB88-vdW": 0.95, "rev-vdW-DF2": 1.07}, "agreement": "The slab's 3 methods with dispersion span 0.12 eV, or 12% of r²SCAN+rVV10's value."}, {"quantity": "reaction energy with all the products on the surface, from the layer and the gas apart", "eV": {"r²SCAN+rVV10": -2.77, "optB88-vdW": -2.25, "rev-vdW-DF2": -2.27}, "agreement": "The slab's 3 methods with dispersion agree on the sign, and span 0.52 eV, or 19% of r²SCAN+rVV10's value."}], "notes": ["In optB88-vdW the atoms' moments differ much from r²SCAN+rVV10's in the reaction's top, the products on the surface and the layer alone.", "In rev-vdW-DF2 the atoms' moments differ much from r²SCAN+rVV10's in the reaction's top, the products on the surface and the layer alone."], "states": [{"state": "the reaction's top", "energy_eV": -1.09, "lengths_Å": {"Mo107–Cl110": 2.35, "Mo107–Rh57": 3.38, "Cl110–Rh57": 2.54}, "height_of_its_Mo_above_the_undisturbed_layer's_highest_heavy_atom_Å": -1.6, "bonded_neighbours_Å": {"Rh57": "Cl110 2.54, 9 Rh at 2.66 to 2.75", "Mo107": "O108 1.70, O109 1.77, Cl111 2.31, Cl110 2.35", "Cl110": "Mo107 2.35, Rh57 2.54"}, "bader_charges_e": {"Rh57": 0.01, "Mo107": 2.18, "Cl110": -0.56}, "moments_muB": {"cell": 5.28, "Rh57": -0.27, "Mo107": 0.66, "Cl110": 0.04}, "work_function_eV": 4.27, "dipole_e_Å": 0.53}, {"state": "the products on the surface", "energy_eV": -2.77, "lengths_Å": {"Mo107–Cl110": 3.71, "Mo107–Rh57": 2.36, "Cl110–Rh57": 3.52}, "height_of_its_Mo_above_the_undisturbed_layer's_highest_heavy_atom_Å": -2.7, "bonded_neighbours_Å": {"Rh57": "Mo107 2.36, 9 Rh at 2.63 to 2.81", "Mo107": "O108 1.76, O109 1.77, Cl111 2.30, Rh57 2.36, Rh60 2.77, Rh56 2.78", "Cl110": "Rh62 2.43, Rh61 2.45, Rh50 2.51"}, "bader_charges_e": {"Rh57": -0.26, "Mo107": 1.99, "Cl110": -0.48}, "moments_muB": {"cell": 6.35, "Rh57": -0.06, "Mo107": 0.01, "Cl110": -0.01}, "work_function_eV": 4.15, "dipole_e_Å": 0.59}], "positions_Å": {"the reaction's top": "Rh56 3.99 3.90 12.57; Rh57 5.38 6.21 12.61; Mo107 4.79 5.08 15.74; O108 5.85 4.09 16.62; O109 3.71 4.28 14.58; Cl110 5.84 7.03 14.96; Cl111 3.59 6.09 17.43"}}, {"sort": "scission of its Mo–O bond", "equation": "MoO₂Cl₂ → MoOCl₂* + O*", "outcome": "DFT converged a saddle, which in the learned potential leads from the whole precursor to the products.", "doubts": ["Some of these results are doubtful; see the notes after them."], "values": [{"quantity": "energy of the saddle, from the layer and the gas apart", "eV": {"r²SCAN+rVV10": -0.71, "optB88-vdW": -0.42, "rev-vdW-DF2": -0.35}, "agreement": "The slab's 3 methods with dispersion agree on the sign, and span 0.36 eV, or 51% of r²SCAN+rVV10's value."}, {"quantity": "barrier, from the bound precursor to the saddle", "eV": {"r²SCAN+rVV10": 1.41, "optB88-vdW": 1.3, "rev-vdW-DF2": 1.31}, "agreement": "The slab's 3 methods with dispersion span 0.11 eV, or 8% of r²SCAN+rVV10's value."}, {"quantity": "reaction energy with all the products on the surface, from the layer and the gas apart", "eV": {"r²SCAN+rVV10": -1.6, "optB88-vdW": -1.29, "rev-vdW-DF2": -1.25}, "agreement": "The slab's 3 methods with dispersion agree on the sign, and span 0.35 eV, or 22% of r²SCAN+rVV10's value."}], "notes": ["In optB88-vdW the atoms' moments differ much from r²SCAN+rVV10's in the reaction's top, the products on the surface and the layer alone.", "In rev-vdW-DF2 the atoms' moments differ much from r²SCAN+rVV10's in the reaction's top, the products on the surface and the layer alone."], "states": [{"state": "the reaction's top", "energy_eV": -0.71, "lengths_Å": {"Mo107–O109": 2.86, "O109–Rh56": 1.97}, "height_of_its_Mo_above_the_undisturbed_layer's_highest_heavy_atom_Å": -2.6, "bonded_neighbours_Å": {"Rh56": "O109 1.97, 9 Rh at 2.66 to 2.73", "Mo107": "O108 1.73, Rh57 2.27, Rh61 3.07, Rh60 3.10, Cl110 2.31, Cl111 2.33", "O109": "Rh53 1.96, Rh56 1.97"}, "bader_charges_e": {"Rh56": 0.24, "Mo107": 1.83, "O109": -0.88}, "moments_muB": {"cell": 6.99, "Rh56": -0.1, "Mo107": 0.34, "O109": -0.01}, "work_function_eV": 4.22, "dipole_e_Å": 0.56}, {"state": "the products on the surface", "energy_eV": -1.6, "lengths_Å": {"Mo107–O109": 4.35, "O109–Rh56": 1.97}, "height_of_its_Mo_above_the_undisturbed_layer's_highest_heavy_atom_Å": -2.8, "bonded_neighbours_Å": {"Rh56": "O109 1.97, 9 Rh at 2.65 to 2.75", "Mo107": "O108 1.75, Cl110 2.31, Cl111 2.33, Rh57 2.39, Rh62 2.57, Rh61 2.65", "O109": "Rh53 1.96, Rh56 1.97, Rh52 2.01"}, "bader_charges_e": {"Rh56": 0.2, "Mo107": 1.77, "O109": -0.8}, "moments_muB": {"cell": 6.12, "Rh56": -0.1, "Mo107": 0.14, "O109": 0.0}, "work_function_eV": 4.26, "dipole_e_Å": 0.53}], "notes_on_the_results": {"doubts": ["The search moved inhibitors by up to 1.6 Å across the face, and the energies include that. No barrier to those moves was calculated, so the layer may block more than this shows."]}}, {"sort": "an attack at the N that anchors the inhibitor, with a ligand going to the face's Rh", "equation": "[C₅H₁₄NSi]* + MoO₂Cl₂ → Cl* + [C₅H₁₄NSi]MoO₂Cl*", "outcome": "Its products didn't keep their bonds as DFT relaxed them."}], "rates": {"celsius": [250, 400, 550], "gas_pressure_Pa": 10, "log10_collisions_with_a_site_per_second": [4.2, 4.2, 4.1], "the_whole_molecule": {"vibrations": "estimated", "entropy_of_adsorption_J_per_mol_K_at_400_C_and_1_bar": -174, "desorption": {"log10_prefactor_per_second_at_400_C": 17.1, "arrhenius_activation_energy_eV_at_400_C": {"r²SCAN+rVV10": 1.99, "rev-vdW-DF2": 1.53, "optB88-vdW": 1.6}, "log10_rate_constant_per_second": {"r²SCAN+rVV10": [-2.2, 2.1, 4.8], "rev-vdW-DF2": [2.3, 5.6, 7.7], "optB88-vdW": [1.6, 5.1, 7.3], "spread": [4.5, 3.5, 2.9]}}, "log10_share_of_sites_taken_if_it_did_not_react": {"r²SCAN+rVV10": [0.0, 0.0, -0.8], "rev-vdW-DF2": [0.0, -1.4, -3.5], "optB88-vdW": [0.0, -1.0, -3.1], "spread": [0.0, 1.4, 2.7]}}, "reactions": [{"equation": "MoO₂Cl₂ → MoO₂Cl* + Cl*", "note": "By r²SCAN+rVV10 at 550 °C its product mostly falls back, so its rate rests on the assumed further step, and would be higher if that is quicker.", "vibrations": "from the clean face and estimated", "over_its_transition_state_from_the_bound_molecule": {"log10_prefactor_per_second_at_400_C": 13.2, "arrhenius_activation_energy_eV_at_400_C": {"r²SCAN+rVV10": 1.09, "rev-vdW-DF2": 1.12, "optB88-vdW": 1.01}, "log10_rate_constant_per_second": {"r²SCAN+rVV10": [2.7, 5.0, 6.5], "rev-vdW-DF2": [2.4, 4.8, 6.4], "optB88-vdW": [3.5, 5.7, 7.1], "spread": [1.1, 0.9, 0.7]}}, "log10_reverse_rate_constant_per_second": {"r²SCAN+rVV10": [-3.6, 0.2, 2.5], "rev-vdW-DF2": [-3.5, 0.2, 2.6], "optB88-vdW": [-1.5, 1.8, 3.9], "spread": [2.1, 1.6, 1.4]}, "log10_rate_of_first_reaching_its_product_per_site_per_second": {"r²SCAN+rVV10": [2.7, 4.1, 4.1], "rev-vdW-DF2": [2.4, 3.3, 2.8], "optB88-vdW": [3.5, 4.0, 3.7], "spread": [1.1, 0.8, 1.3]}, "log10_rate_per_site_per_second_if_it_were_the_only_reaction": {"r²SCAN+rVV10": [2.7, 4.0, 3.2], "rev-vdW-DF2": [2.4, 2.9, 0.2], "optB88-vdW": [3.4, 2.9, 0.1], "spread": [1.0, 1.1, 3.1]}}, {"equation": "MoO₂Cl₂ → MoOCl₂* + O*", "note": "By r²SCAN+rVV10 at 250 °C its product mostly falls back, so its rate rests on the assumed further step, and would be higher if that is quicker.", "vibrations": "estimated", "over_its_transition_state_from_the_bound_molecule": {"log10_prefactor_per_second_at_400_C": 13.2, "log10_rate_constant_per_second": {"r²SCAN+rVV10": [-0.9, 2.2, 4.2], "rev-vdW-DF2": [0.1, 3.0, 4.9], "optB88-vdW": [0.1, 3.0, 4.9], "spread": [1.0, 0.8, 0.7]}}, "log10_rate_per_site_per_second_if_it_were_the_only_reaction": {"r²SCAN+rVV10": [-5.1, -3.9, -4.0], "rev-vdW-DF2": [-3.9, -4.5, -6.0], "optB88-vdW": [-4.2, -4.3, -5.8], "spread": [1.2, 0.6, 2.0]}}]}}, "on_the_layer_with_one_molecule_missing": {"the_layer_alone": {"room_above_the_roomiest_site_Å": 4.4, "moments_muB": {"cell": 2.03}, "work_function_eV": 3.9, "cell's_moment_by_method_muB": {"r²SCAN+rVV10": 2.0, "rev-vdW-DF2": 0.0, "optB88-vdW": 0.0}, "dipole_e_Å": 0.74}, "binding": {"value": {"quantity": "adsorption energy of the whole precursor, which is negative where it binds", "eV": {"r²SCAN+rVV10": -2.78, "optB88-vdW": -2.35, "rev-vdW-DF2": -2.31}, "agreement": "The slab's 3 methods with dispersion agree on the sign, and span 0.47 eV, or 17% of r²SCAN+rVV10's value."}, "held_by": "bonding of its Mo to the face's Rh, bonding of its Cl to the face's Rh and bonding of its O to the face's Rh", "shortest_distances_Å": {"its Mo to the face's Rh": 2.64}, "height_of_its_Mo_above_the_undisturbed_layer's_highest_heavy_atom_Å": -2.6, "bader_charge_of_the_bound_molecule_e": -0.78, "notes": ["In optB88-vdW the atoms' moments differ much from r²SCAN+rVV10's in the bound precursor and the layer alone.", "In rev-vdW-DF2 the atoms' moments differ much from r²SCAN+rVV10's in the bound precursor and the layer alone."]}, "reactions": [{"sort": "scission of its Mo–Cl bond", "equation": "MoO₂Cl₂ → MoO₂Cl* + Cl*", "outcome": "No barrier to the change of bonds was calculated, since in the learned potential this path's top lay over 0.4 eV under the gas, and the precursor didn't stay whole at its start.", "values": [{"quantity": "reaction energy with all the products on the surface, from the layer and the gas apart", "eV": {"r²SCAN+rVV10": -3.07, "optB88-vdW": -2.61, "rev-vdW-DF2": -2.59}, "agreement": "The slab's 3 methods with dispersion agree on the sign, and span 0.48 eV, or 16% of r²SCAN+rVV10's value."}], "notes": ["In optB88-vdW the atoms' moments differ much from r²SCAN+rVV10's in the products on the surface and the layer alone.", "In rev-vdW-DF2 the atoms' moments differ much from r²SCAN+rVV10's in the products on the surface and the layer alone."], "states": [{"state": "the products on the surface", "energy_eV": -3.07, "lengths_Å": {"Mo86–Cl90": 4.19, "Cl90–Rh54": 2.44}, "height_of_its_Mo_above_the_undisturbed_layer's_highest_heavy_atom_Å": -2.6, "bonded_neighbours_Å": {"Rh54": "Cl90 2.44, 9 Rh at 2.63 to 2.74", "Mo86": "O88 1.70, O87 1.71, Cl89 2.35, Rh50 2.43, Rh55 2.87, Rh51 3.19", "Cl90": "Rh53 2.42, Rh54 2.44, Rh58 2.46"}, "bader_charges_e": {"Rh54": 0.06, "Mo86": 2.11, "Cl90": -0.43}, "moments_muB": {"cell": 4.49, "Rh54": -0.22, "Mo86": 0.02, "Cl90": -0.02}, "work_function_eV": 4.6, "dipole_e_Å": 0.35}], "positions_Å": {"the products on the surface": "Rh50 -1.38 8.48 12.54; Rh51 -2.72 10.83 12.48; Rh53 2.68 6.15 12.51; Rh54 1.31 8.52 12.54; Rh55 -0.04 10.84 12.65; Rh58 4.04 8.50 12.50; Mo86 -1.15 9.32 14.81; O87 -2.72 9.54 15.45; O88 -0.29 8.16 15.71; Cl89 -0.10 11.41 15.07; Cl90 2.68 7.68 14.38"}}, {"sort": "the reaction of a pose as DFT relaxed it", "equation": "MoO₂Cl₂ → its products* (Mo–Cl parted)", "outcome": "A pose that the learned potential had reached from the gas, with springs keeping the precursor whole, reacted as DFT relaxed it. No barrier before that pose was searched for.", "values": [{"quantity": "reaction energy with all the products on the surface, from the layer and the gas apart", "eV": {"r²SCAN+rVV10": -2.94, "optB88-vdW": -2.37, "rev-vdW-DF2": -2.43}, "agreement": "The slab's 3 methods with dispersion agree on the sign, and span 0.57 eV, or 19% of r²SCAN+rVV10's value."}], "notes": ["In optB88-vdW the atoms' moments differ much from r²SCAN+rVV10's in the products on the surface and the layer alone.", "In rev-vdW-DF2 the atoms' moments differ much from r²SCAN+rVV10's in the products on the surface and the layer alone."], "states": [{"state": "the products on the surface", "energy_eV": -2.94, "height_of_its_Mo_above_the_undisturbed_layer's_highest_heavy_atom_Å": -2.7, "bonded_neighbours_Å": {"Mo86": "O88 1.76, O87 1.77, Cl89 2.31, Rh50 2.45, Rh54 2.70, Rh55 2.76"}, "bader_charges_e": {"Mo86": 2.01}, "moments_muB": {"cell": 5.28, "Mo86": 0.02}, "work_function_eV": 4.5, "dipole_e_Å": 0.41}]}], "not_searched": ["No further reaction was searched, since in the learned potential the precursor reacts freely with the face itself."], "rates": {"celsius": [250, 400, 550], "gas_pressure_Pa": 10, "log10_collisions_with_a_site_per_second": [4.2, 4.2, 4.1], "the_whole_molecule": {"vibrations": "estimated", "entropy_of_adsorption_J_per_mol_K_at_400_C_and_1_bar": -174, "desorption": {"log10_prefactor_per_second_at_400_C": 17.1, "arrhenius_activation_energy_eV_at_400_C": {"r²SCAN+rVV10": 2.66, "rev-vdW-DF2": 2.18, "optB88-vdW": 2.22}, "log10_rate_constant_per_second": {"r²SCAN+rVV10": [-8.6, -2.8, 0.8], "rev-vdW-DF2": [-4.0, 0.7, 3.7], "optB88-vdW": [-4.4, 0.4, 3.4], "spread": [4.6, 3.5, 2.9]}}, "log10_share_of_sites_taken_if_it_did_not_react": {"r²SCAN+rVV10": [0.0, 0.0, 0.0], "rev-vdW-DF2": [0.0, 0.0, -0.1], "optB88-vdW": [0.0, 0.0, -0.1], "spread": [0.0, 0.0, 0.1]}}, "reactions": [{"equation": "MoO₂Cl₂ → MoO₂Cl* + Cl*", "note": "No barrier was found on the path to its product, so its rate is an upper limit.", "vibrations": "from the clean face and estimated", "log10_chance_that_a_colliding_molecule_reacts_before_it_leaves": {"r²SCAN+rVV10": [0.0, 0.0, 0.0], "rev-vdW-DF2": [0.0, 0.0, -2.0], "optB88-vdW": [0.0, 0.0, -1.8], "spread": [0.0, 0.0, 2.0]}, "log10_rate_per_site_per_second_if_it_were_the_only_reaction": {"r²SCAN+rVV10": [4.2, 4.2, 4.1], "rev-vdW-DF2": [4.2, 4.1, 2.1], "optB88-vdW": [4.2, 4.1, 2.3], "spread": [0.0, 0.1, 2.0]}}, {"equation": "MoO₂Cl₂ → its products* (Mo–Cl parted)", "note": "No barrier was found on the path to its product, so its rate is an upper limit.", "vibrations": "estimated", "log10_rate_per_site_per_second_if_it_were_the_only_reaction": {"r²SCAN+rVV10": [4.2, 4.2, 3.9], "rev-vdW-DF2": [4.2, 3.9, 1.2], "optB88-vdW": [4.2, 3.7, 0.8], "spread": [0.0, 0.5, 3.1]}}]}}, "notes_on_the_results": {"doubts": ["In r²SCAN+rVV10 this slab is slightly lower with weak magnetic moments, which are probably an artefact of the functional."]}, "run_times": ["annealing of the layer with the learned potential PET-MAD and D3(BJ), 2 runs (85 to 106 atoms): 154 to 238 s each on 16 vCPUs (AMD EPYC, Intel Xeon).", "search for the precursor's poses on the layer with the learned potential PET-MAD and D3(BJ), 2 runs (90 to 111 atoms): 401 to 474 s each on 16 vCPUs (AMD EPYC).", "search for the precursor's reaction in the layer with the learned potential PET-MAD and D3(BJ), 4 runs (90 to 111 atoms): 993 to 2,361 s each on 16 vCPUs (AMD EPYC, Intel Xeon).", "r²SCAN+rVV10 relaxation of a molecule in the DFT code, with the learned potential PET-MAD choosing the steps (5 atoms): 22 s on 8 vCPUs (AMD EPYC).", "r²SCAN+rVV10 single point of a molecule in the DFT code, with a search for lower electronic states (5 atoms): 33 s on 8 vCPUs (AMD EPYC).", "r²SCAN+rVV10 relaxation, with the learned potential PET-MAD choosing the steps, 14 runs (85 to 111 atoms): 370 to 2,942 s each on 16 vCPUs (AMD EPYC, Intel Xeon).", "anneals by molecular dynamics, and relaxations with a learned potential, and not DFT, 6 runs (90 to 111 atoms): 42 to 149 s each on one shared H100.", "r²SCAN+rVV10 single point, with a search for lower electronic states, 10 runs (85 to 111 atoms): 373 to 1,417 s each on 16 vCPUs (AMD EPYC, Intel Xeon).", "r²SCAN+rVV10 search for a saddle in the DFT code, with the learned potential PET-MAD choosing the steps, 4 runs (111 atoms): 1,165 to 2,499 s each on 16 vCPUs (AMD EPYC, Intel Xeon).", "rev-vdW-DF2 single point, with a search for lower electronic states, 10 runs (85 to 111 atoms): 193 to 948 s each on 16 vCPUs (AMD EPYC, Intel Xeon).", "optB88-vdW single point, with a search for lower electronic states, 10 runs (85 to 111 atoms): 316 to 697 s each on 16 vCPUs (AMD EPYC, Intel Xeon).", "rev-vdW-DF2 single point of a molecule in the DFT code, with a search for lower electronic states (5 atoms): 16 s on 8 vCPUs (AMD EPYC).", "optB88-vdW single point of a molecule in the DFT code, with a search for lower electronic states (5 atoms): 15 s on 8 vCPUs (AMD EPYC)."]}